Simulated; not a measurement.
{"material": "amorphous Nb₀.₈Ta₀.₂O₂.₅ on GaN", "family": "amorphous insulators on GaN and silicon carbide", "design": {"channel": "GaN", "host": "Nb", "guest": "Ta", "share": 0.2, "nitrogen": 0}, "what": "one periodic stack of amorphous Nb₀.₈Ta₀.₂O₂.₅ and GaN(0001), with two interfaces", "formula": "Ga120Nb24Ta6H18N120O84", "method": "Quenched from the melt with the learned potential PET-MAD, and partly relaxed in r²SCAN with the channel's inner planes held. The barriers use this stack's line-up, HSE06 edges for the channel, and dielectric-dependent PBE0 edges for the vibrating glass. The channel is two mirrored halves, whose backs are capped with hydrogen and face each other across a gap.", "check_against_measurements": {"summary": "Barriers for holes were compared with 18 photoemission values from three groups, mostly of simple oxides on GaN. A change of insulator within one group's values was 0.63 eV off, against 1.03 eV for predicting no change, but among the metal oxides alone it was hardly better than predicting no change. Barriers for electrons failed the same check (1.6 eV off, no better than no change), and oxynitrides, the interface's own dipole and the other properties are unchecked.", "properties": {"barrier for holes": {"bar": "missed, with an error in a change of 0.63 eV, where 0.5 was allowed and predicting no change gives 1.03", "least_change_taken_as_resolved": "0.65 eV"}}, "failed": {"barrier for electrons": "an error in a change of 1.63 eV, against a bar of 0.50 and 1.60 for predicting no change"}}, "known_limit": "Against 12 measured cases on GaN and SiC, ten of this method's conduction edges were within about 0.8 eV, as often high as low. MgO's was about 3 eV too low, and that of an oxide of Al and Ti 1.5 eV too high. So a change in the barrier for electrons between insulators was no better than predicting none.", "caveats": ["By our own rule, a cell is partly crystallised if its cations' strongest Bragg peak is over half a perfect crystal's. Glassy ones have 0.15 to 0.4 of it, and some lie between.", "The hybrid's gaps of these glasses can miss those of real films by about 2 eV either way. Silica's is 9.9 eV against a measured 8.9 (Afanas'ev and Stesmans, 2000), and MgO's barriers on GaN are 2.3 eV for holes and 0.1 for electrons, against a measured 1.2 and 2.8 (Supardan and colleagues, 2019)."], "quench_ps": 13.8, "partly_crystallised": false, "strongest_bragg_peak_of_the_cations": 0.328, "barriers_ev": {"electrons": 0.388, "holes": 1.582}, "r2scan_gap_at_one_k_point_ev": 2.41, "largest_force_left_ev_angstrom": 0.294, "structure_from_learned_potential": {"lattice_angstrom": [[9.567, 5.524, 0.0], [-9.567, 5.524, 0.0], [0.0, 0.0, 49.603]], "sites_fractional": [["Ga", 0.9971, 0.4992, 0.5647], ["Ga", 0.1678, 0.8305, 0.5651], ["Ga", 0.0032, 0.9972, 0.564], ["Ga", 0.166, 0.3303, 0.5671], ["Ga", 0.3321, 0.6623, 0.5642], ["Ga", 0.3343, 0.1656, 0.5648], ["Ga", 0.4977, 0.4958, 0.5653], ["Ga", 0.6656, 0.8309, 0.5644], ["Ga", 0.5001, 0.999, 0.567], ["Ga", 0.667, 0.3289, 0.5666], ["Ga", 0.8312, 0.6645, 0.5678], ["Ga", 0.8341, 0.1624, 0.5642], ["N", 0.1666, 0.665, 0.5517], ["N", 0.3331, 0.9979, 0.5525], ["N", 0.1678, 0.1669, 0.552], ["N", 0.3306, 0.4955, 0.5525], ["N", 0.4983, 0.8312, 0.553], ["N", 0.5016, 0.3313, 0.5525], ["N", 0.6646, 0.6623, 0.5529], ["N", 0.8343, 0.9945, 0.5517], ["N", 0.6683, 0.1627, 0.5524], ["N", 0.83, 0.4993, 0.5532], ["N", 0.9987, 0.827, 0.5528], ["N", 0.0013, 0.3337, 0.5531], ["Ga", 0.1666, 0.6667, 0.513], ["Ga", 0.3336, 0.9998, 0.5135], ["Ga", 0.1672, 0.1673, 0.5132], ["Ga", 0.3327, 0.4988, 0.5134], ["Ga", 0.4998, 0.8337, 0.5135], ["Ga", 0.5006, 0.3331, 0.5135], ["Ga", 0.6667, 0.6657, 0.5137], ["Ga", 0.8335, 0.9992, 0.5129], ["Ga", 0.6666, 0.1662, 0.5135], ["Ga", 0.8323, 0.5001, 0.5139], ["Ga", 0.9995, 0.8318, 0.5135], ["Ga", 0.0009, 0.3337, 0.5136], ["N", 0.0, 0.5, 0.5004], ["N", 0.1667, 0.8333, 0.5004], ["N", 0.0, 0.0, 0.5004], ["N", 0.1667, 0.3333, 0.5004], ["N", 0.3333, 0.6667, 0.5004], ["N", 0.3333, 0.1667, 0.5004], ["N", 0.5, 0.5, 0.5004], ["N", 0.6667, 0.8333, 0.5004], ["N", 0.5, 0.0, 0.5004], ["N", 0.6667, 0.3333, 0.5004], ["N", 0.8333, 0.6667, 0.5004], ["N", 0.8333, 0.1667, 0.5004], ["Ga", 0.0, 0.5, 0.4609], ["Ga", 0.1667, 0.8333, 0.4609], ["Ga", 0.0, 0.0, 0.4609], ["Ga", 0.1667, 0.3333, 0.4609], ["Ga", 0.3333, 0.6667, 0.4609], ["Ga", 0.3333, 0.1667, 0.4609], ["Ga", 0.5, 0.5, 0.4609], ["Ga", 0.6667, 0.8333, 0.4609], ["Ga", 0.5, 0.0, 0.4609], ["Ga", 0.6667, 0.3333, 0.4609], ["Ga", 0.8333, 0.6667, 0.4609], ["Ga", 0.8333, 0.1667, 0.4609], ["N", 0.1667, 0.6667, 0.448], ["N", 0.3333, 1.0, 0.448], ["N", 0.1667, 0.1667, 0.448], ["N", 0.3333, 0.5, 0.448], ["N", 0.5, 0.8333, 0.448], ["N", 0.5, 0.3333, 0.448], ["N", 0.6667, 0.6667, 0.448], ["N", 0.8333, 1.0, 0.448], ["N", 0.6667, 0.1667, 0.448], ["N", 0.8333, 0.5, 0.448], ["N", 0.0, 0.8333, 0.448], ["N", 1.0, 0.3333, 0.448], ["Ga", 0.1667, 0.6667, 0.4086], ["Ga", 0.3333, 1.0, 0.4086], ["Ga", 0.1667, 0.1667, 0.4086], ["Ga", 0.3333, 0.5, 0.4086], ["Ga", 0.5, 0.8333, 0.4086], ["Ga", 0.5, 0.3333, 0.4086], ["Ga", 0.6667, 0.6667, 0.4086], ["Ga", 0.8333, 1.0, 0.4086], ["Ga", 0.6667, 0.1667, 0.4086], ["Ga", 0.8333, 0.5, 0.4086], ["Ga", 0.0, 0.8333, 0.4086], ["Ga", 1.0, 0.3333, 0.4086], ["N", 0.0, 0.5, 0.3957], ["N", 0.1667, 0.8333, 0.3957], ["N", 0.0, 0.0, 0.3957], ["N", 0.1667, 0.3333, 0.3957], ["N", 0.3333, 0.6667, 0.3957], ["N", 0.3333, 0.1667, 0.3957], ["N", 0.5, 0.5, 0.3957], ["N", 0.6667, 0.8333, 0.3957], ["N", 0.5, 0.0, 0.3957], ["N", 0.6667, 0.3333, 0.3957], ["N", 0.8333, 0.6667, 0.3957], ["N", 0.8333, 0.1667, 0.3957], ["Ga", 0.0, 0.5, 0.3562], ["Ga", 0.1667, 0.8333, 0.3562], ["Ga", 0.0, 0.0, 0.3562], ["Ga", 0.1667, 0.3333, 0.3562], ["Ga", 0.3333, 0.6667, 0.3562], ["Ga", 0.3333, 0.1667, 0.3562], ["Ga", 0.5, 0.5, 0.3562], ["Ga", 0.6667, 0.8333, 0.3562], ["Ga", 0.5, 0.0, 0.3562], ["Ga", 0.6667, 0.3333, 0.3562], ["Ga", 0.8333, 0.6667, 0.3562], ["Ga", 0.8333, 0.1667, 0.3562], ["N", 0.1667, 0.6667, 0.3433], ["N", 0.3333, 1.0, 0.3433], ["N", 0.1667, 0.1667, 0.3433], ["N", 0.3333, 0.5, 0.3433], ["N", 0.5, 0.8333, 0.3433], ["N", 0.5, 0.3333, 0.3433], ["N", 0.6667, 0.6667, 0.3433], ["N", 0.8333, 1.0, 0.3433], ["N", 0.6667, 0.1667, 0.3433], ["N", 0.8333, 0.5, 0.3433], ["N", 0.0, 0.8333, 0.3433], ["N", 1.0, 0.3333, 0.3433], ["H", 0.3333, 1.0, 0.3227], ["H", 0.1667, 0.1667, 0.3227], ["H", 0.3333, 0.5, 0.3227], ["H", 0.5, 0.8333, 0.3227], ["H", 0.6667, 0.6667, 0.3227], ["H", 0.6667, 0.1667, 0.3227], ["H", 0.8333, 0.5, 0.3227], ["H", 0.0, 0.8333, 0.3227], ["H", 1.0, 0.3333, 0.3227], ["Ga", 0.992, 0.4953, 0.9991], ["Ga", 0.1653, 0.8323, 0.0003], ["Ga", 0.9972, 0.9952, 0.003], ["Ga", 0.163, 0.3387, 0.0014], ["Ga", 0.3374, 0.6631, 0.0002], ["Ga", 0.3274, 0.1685, 0.0009], ["Ga", 0.5009, 0.5006, 0.9997], ["Ga", 0.6648, 0.8375, 0.9976], ["Ga", 0.4935, 0.9944, 0.0003], ["Ga", 0.6605, 0.3279, 0.0009], ["Ga", 0.8326, 0.6688, 0.9996], ["Ga", 0.8318, 0.1658, 0.0024], ["N", 0.1652, 0.6619, 0.011], ["N", 0.3301, 0.0022, 0.0126], ["N", 0.1605, 0.1688, 0.0132], ["N", 0.3355, 0.4975, 0.0138], ["N", 0.4992, 0.8318, 0.0136], ["N", 0.4961, 0.3319, 0.0134], ["N", 0.6658, 0.6709, 0.0115], ["N", 0.8301, 0.9974, 0.0136], ["N", 0.6617, 0.1616, 0.0127], ["N", 0.827, 0.4983, 0.0126], ["N", 0.9995, 0.8304, 0.0144], ["N", 0.9948, 0.3346, 0.0141], ["Ga", 0.1666, 0.6657, 0.0515], ["Ga", 0.333, 0.0004, 0.0522], ["Ga", 0.1661, 0.1674, 0.0527], ["Ga", 0.3344, 0.5, 0.0526], ["Ga", 0.5008, 0.8331, 0.0523], ["Ga", 0.4996, 0.3336, 0.0525], ["Ga", 0.6667, 0.668, 0.0515], ["Ga", 0.832, 0.9986, 0.0526], ["Ga", 0.6657, 0.1658, 0.0524], ["Ga", 0.8328, 0.5002, 0.0521], ["Ga", 0.9998, 0.8323, 0.053], ["Ga", 0.9996, 0.334, 0.0529], ["N", 0.0, 0.5, 0.0653], ["N", 0.1667, 0.8333, 0.0653], ["N", 0.0, 0.0, 0.0653], ["N", 0.1667, 0.3333, 0.0653], ["N", 0.3333, 0.6667, 0.0653], ["N", 0.3333, 0.1667, 0.0653], ["N", 0.5, 0.5, 0.0653], ["N", 0.6667, 0.8333, 0.0653], ["N", 0.5, 0.0, 0.0653], ["N", 0.6667, 0.3333, 0.0653], ["N", 0.8333, 0.6667, 0.0653], ["N", 0.8333, 0.1667, 0.0653], ["Ga", 0.0, 0.5, 0.1047], ["Ga", 0.1667, 0.8333, 0.1047], ["Ga", 0.0, 0.0, 0.1047], ["Ga", 0.1667, 0.3333, 0.1047], ["Ga", 0.3333, 0.6667, 0.1047], ["Ga", 0.3333, 0.1667, 0.1047], ["Ga", 0.5, 0.5, 0.1047], ["Ga", 0.6667, 0.8333, 0.1047], ["Ga", 0.5, 0.0, 0.1047], ["Ga", 0.6667, 0.3333, 0.1047], ["Ga", 0.8333, 0.6667, 0.1047], ["Ga", 0.8333, 0.1667, 0.1047], ["N", 0.1667, 0.6667, 0.1176], ["N", 0.3333, 1.0, 0.1176], ["N", 0.1667, 0.1667, 0.1176], ["N", 0.3333, 0.5, 0.1176], ["N", 0.5, 0.8333, 0.1176], ["N", 0.5, 0.3333, 0.1176], ["N", 0.6667, 0.6667, 0.1176], ["N", 0.8333, 1.0, 0.1176], ["N", 0.6667, 0.1667, 0.1176], ["N", 0.8333, 0.5, 0.1176], ["N", 0.0, 0.8333, 0.1176], ["N", 1.0, 0.3333, 0.1176], ["Ga", 0.1667, 0.6667, 0.1571], ["Ga", 0.3333, 1.0, 0.1571], ["Ga", 0.1667, 0.1667, 0.1571], ["Ga", 0.3333, 0.5, 0.1571], ["Ga", 0.5, 0.8333, 0.1571], ["Ga", 0.5, 0.3333, 0.1571], ["Ga", 0.6667, 0.6667, 0.1571], ["Ga", 0.8333, 1.0, 0.1571], ["Ga", 0.6667, 0.1667, 0.1571], ["Ga", 0.8333, 0.5, 0.1571], ["Ga", 0.0, 0.8333, 0.1571], ["Ga", 1.0, 0.3333, 0.1571], ["N", 0.0, 0.5, 0.17], ["N", 0.1667, 0.8333, 0.17], ["N", 0.0, 0.0, 0.17], ["N", 0.1667, 0.3333, 0.17], ["N", 0.3333, 0.6667, 0.17], ["N", 0.3333, 0.1667, 0.17], ["N", 0.5, 0.5, 0.17], ["N", 0.6667, 0.8333, 0.17], ["N", 0.5, 0.0, 0.17], ["N", 0.6667, 0.3333, 0.17], ["N", 0.8333, 0.6667, 0.17], ["N", 0.8333, 0.1667, 0.17], ["Ga", 0.0, 0.5, 0.2094], ["Ga", 0.1667, 0.8333, 0.2094], ["Ga", 0.0, 0.0, 0.2094], ["Ga", 0.1667, 0.3333, 0.2094], ["Ga", 0.3333, 0.6667, 0.2094], ["Ga", 0.3333, 0.1667, 0.2094], ["Ga", 0.5, 0.5, 0.2094], ["Ga", 0.6667, 0.8333, 0.2094], ["Ga", 0.5, 0.0, 0.2094], ["Ga", 0.6667, 0.3333, 0.2094], ["Ga", 0.8333, 0.6667, 0.2094], ["Ga", 0.8333, 0.1667, 0.2094], ["N", 0.1667, 0.6667, 0.2223], ["N", 0.3333, 1.0, 0.2223], ["N", 0.1667, 0.1667, 0.2223], ["N", 0.3333, 0.5, 0.2223], ["N", 0.5, 0.8333, 0.2223], ["N", 0.5, 0.3333, 0.2223], ["N", 0.6667, 0.6667, 0.2223], ["N", 0.8333, 1.0, 0.2223], ["N", 0.6667, 0.1667, 0.2223], ["N", 0.8333, 0.5, 0.2223], ["N", 0.0, 0.8333, 0.2223], ["N", 1.0, 0.3333, 0.2223], ["H", 0.3333, 1.0, 0.2429], ["H", 0.1667, 0.1667, 0.2429], ["H", 0.3333, 0.5, 0.2429], ["H", 0.5, 0.8333, 0.2429], ["H", 0.6667, 0.6667, 0.2429], ["H", 0.6667, 0.1667, 0.2429], ["H", 0.8333, 0.5, 0.2429], ["H", 0.0, 0.8333, 0.2429], ["H", 1.0, 0.3333, 0.2429], ["Nb", 0.9397, 0.566, 0.7533], ["O", 0.0398, 0.9997, 0.6006], ["O", 0.932, 0.4678, 0.9626], ["O", 0.3376, 0.1631, 0.6022], ["O", 0.5076, 0.0612, 0.8018], ["Nb", 0.9951, 0.1462, 0.6247], ["Nb", 0.3634, 0.0149, 0.7766], ["O", 0.5761, 0.7516, 0.9113], ["O", 0.0722, 0.4964, 0.7114], ["O", 0.1759, 0.1546, 0.6421], ["O", 0.5306, 0.993, 0.9138], ["O", 0.6381, 0.0562, 0.7372], ["Ta", 0.0062, 0.8129, 0.9403], ["O", 0.2901, 0.7737, 0.6505], ["O", 0.0903, 0.5161, 0.6515], ["O", 0.7515, 0.7705, 0.8618], ["Ta", 0.9507, 0.7596, 0.7054], ["O", 0.1418, 0.3244, 0.6884], ["O", 0.0906, 0.8643, 0.6511], ["O", 0.4938, 0.3079, 0.6417], ["O", 0.7927, 0.0427, 0.9112], ["O", 0.3435, 0.0298, 0.6475], ["O", 0.6684, 0.3058, 0.6024], ["O", 0.529, 0.4904, 0.9628], ["O", 0.429, 0.2551, 0.9154], ["Nb", 0.7558, 0.7809, 0.6272], ["O", 0.9495, 0.2321, 0.6516], ["O", 0.788, 0.2903, 0.9068], ["O", 0.3887, 0.6565, 0.9645], ["O", 0.8754, 0.1449, 0.5993], ["O", 0.3988, 0.9989, 0.7018], ["Nb", 0.4838, 0.8313, 0.94], ["Ta", 0.487, 0.888, 0.7202], ["Nb", 0.1673, 0.6503, 0.6209], ["O", 0.8189, 0.687, 0.6048], ["Nb", 0.7369, 0.8529, 0.894], ["O", 0.6549, 0.1584, 0.652], ["Ta", 0.6746, 0.1106, 0.8919], ["O", 0.6947, 0.9744, 0.8676], ["O", 0.3039, 0.3997, 0.9209], ["Nb", 0.5793, 0.9935, 0.8316], ["O", 0.5029, 0.0117, 0.6031], ["Nb", 0.0218, 0.8494, 0.781], ["O", 0.1619, 0.4071, 0.9673], ["O", 0.1216, 0.5883, 0.7612], ["Nb", 0.5684, 0.3815, 0.9402], ["O", 0.8989, 0.6341, 0.7832], ["O", 0.862, 0.1681, 0.9655], ["Nb", 0.9087, 0.4715, 0.9264], ["Nb", 0.2429, 0.8646, 0.6752], ["Nb", 0.8083, 0.2198, 0.733], ["O", 0.8494, 0.573, 0.721], ["Nb", 0.8889, 0.0492, 0.9445], ["O", 0.8221, 0.3621, 0.7553], ["Nb", 0.2422, 0.5088, 0.9361], ["O", 0.447, 0.7343, 0.7412], ["O", 0.1971, 0.0354, 0.7585], ["O", 0.1939, 0.9004, 0.7979], ["O", 0.1783, 0.827, 0.6032], ["O", 0.6729, 0.8817, 0.9603], ["Nb", 0.3386, 0.3861, 0.6972], ["O", 0.3558, 0.8884, 0.7537], ["Nb", 0.549, 0.1646, 0.6273], ["O", 0.5263, 0.5517, 0.703], ["Nb", 0.8396, 0.915, 0.8343], ["O", 0.0613, 0.1757, 0.9288], ["Ta", 0.2418, 0.1829, 0.9297], ["O", 0.4496, 0.9337, 0.965], ["O", 0.8075, 0.8083, 0.7184], ["O", 0.9727, 0.0539, 0.851], ["O", 0.1641, 0.3009, 0.6044], ["O", 0.9524, 0.969, 0.7706], ["O", 0.8589, 0.6933, 0.9631], ["O", 0.0084, 0.5354, 0.6011], ["O", 0.9525, 0.1924, 0.7427], ["O", 0.6133, 0.7005, 0.6535], ["O", 0.4392, 0.8332, 0.8378], ["O", 0.1409, 0.9521, 0.7037], ["O", 0.4643, 0.4722, 0.6019], ["O", 0.6669, 0.8241, 0.6014], ["O", 0.6016, 0.8618, 0.6958], ["O", 0.9242, 0.8332, 0.8139], ["O", 0.8778, 0.9592, 0.6408], ["O", 0.6014, 0.1345, 0.8593], ["O", 0.298, 0.637, 0.6015], ["Nb", 0.3113, 0.1042, 0.7204], ["O", 0.9811, 0.9716, 0.9654], ["O", 0.1449, 0.8339, 0.9639], ["Nb", 0.3616, 0.3374, 0.6276], ["O", 0.8746, 0.867, 0.9186], ["O", 0.8283, 0.721, 0.6745], ["O", 0.0675, 0.7068, 0.687], ["O", 0.2917, 0.4719, 0.7282], ["O", 0.9961, 0.6674, 0.918], ["Nb", 0.6648, 0.7256, 0.6914], ["Nb", 0.2407, 0.6037, 0.732], ["O", 0.3017, 0.1969, 0.9645], ["O", 0.0713, 0.462, 0.9174], ["O", 0.4458, 0.1602, 0.7489], ["Nb", 0.1826, 0.9963, 0.6253], ["O", 0.3016, 0.7481, 0.7041], ["O", 0.7245, 0.9709, 0.8145], ["O", 0.1585, 0.9957, 0.9219], ["O", 0.836, 0.2741, 0.6976], ["O", 0.1659, 0.2599, 0.7849], ["O", 0.3227, 0.7029, 0.9214], ["O", 0.7303, 0.4845, 0.9214], ["Nb", 0.0943, 0.1515, 0.7579], ["O", 0.033, 0.7766, 0.7445], ["Ta", 0.0181, 0.3795, 0.6781], ["O", 0.3541, 0.4317, 0.6601], ["O", 0.6182, 0.2873, 0.9643], ["O", 0.2218, 0.2204, 0.7263], ["O", 0.4037, 0.2553, 0.6957]]}, "structure_after_r2scan": {"lattice_angstrom": [[9.567, 5.524, 0.0], [-9.567, 5.524, 0.0], [0.0, 0.0, 49.603]], "sites_fractional": [["Ga", 0.9998, 0.5039, 0.5651], ["Ga", 0.1709, 0.8356, 0.5626], ["Ga", 0.0049, 0.9996, 0.5645], ["Ga", 0.1686, 0.3324, 0.5673], ["Ga", 0.3315, 0.6662, 0.5653], ["Ga", 0.3357, 0.1661, 0.5644], ["Ga", 0.4994, 0.4982, 0.5651], ["Ga", 0.667, 0.8338, 0.5644], ["Ga", 0.5015, 0.0011, 0.5664], ["Ga", 0.669, 0.3305, 0.5666], ["Ga", 0.8333, 0.6679, 0.5676], ["Ga", 0.8365, 0.1653, 0.565], ["N", 0.1675, 0.6671, 0.5513], ["N", 0.3377, 0.0024, 0.5514], ["N", 0.1693, 0.1686, 0.5522], ["N", 0.3321, 0.4995, 0.5532], ["N", 0.4993, 0.8327, 0.5532], ["N", 0.5031, 0.3331, 0.5528], ["N", 0.6664, 0.6653, 0.5531], ["N", 0.8367, 0.9982, 0.5522], ["N", 0.6709, 0.1649, 0.5525], ["N", 0.8318, 0.5017, 0.5535], ["N", 0.9995, 0.8305, 0.5525], ["N", 0.0037, 0.3371, 0.5538], ["Ga", 0.1669, 0.6664, 0.5127], ["Ga", 0.3347, 0.0009, 0.5127], ["Ga", 0.1672, 0.1674, 0.5132], ["Ga", 0.3326, 0.4997, 0.5137], ["Ga", 0.4996, 0.8336, 0.5136], ["Ga", 0.5009, 0.3333, 0.5135], ["Ga", 0.667, 0.6663, 0.5136], ["Ga", 0.8339, 0.9999, 0.5131], ["Ga", 0.667, 0.1664, 0.5136], ["Ga", 0.8327, 0.5005, 0.5139], ["Ga", 0.9991, 0.8324, 0.5132], ["Ga", 0.0011, 0.3342, 0.5138], ["N", 0.0, 0.5, 0.5004], ["N", 0.1667, 0.8333, 0.5004], ["N", 0.0, 0.0, 0.5004], ["N", 0.1667, 0.3333, 0.5004], ["N", 0.3333, 0.6667, 0.5004], ["N", 0.3333, 0.1667, 0.5004], ["N", 0.5, 0.5, 0.5004], ["N", 0.6667, 0.8333, 0.5004], ["N", 0.5, 0.0, 0.5004], ["N", 0.6667, 0.3333, 0.5004], ["N", 0.8333, 0.6667, 0.5004], ["N", 0.8333, 0.1667, 0.5004], ["Ga", 0.0, 0.5, 0.4609], ["Ga", 0.1667, 0.8333, 0.4609], ["Ga", 0.0, 0.0, 0.4609], ["Ga", 0.1667, 0.3333, 0.4609], ["Ga", 0.3333, 0.6667, 0.4609], ["Ga", 0.3333, 0.1667, 0.4609], ["Ga", 0.5, 0.5, 0.4609], ["Ga", 0.6667, 0.8333, 0.4609], ["Ga", 0.5, 0.0, 0.4609], ["Ga", 0.6667, 0.3333, 0.4609], ["Ga", 0.8333, 0.6667, 0.4609], ["Ga", 0.8333, 0.1667, 0.4609], ["N", 0.1667, 0.6667, 0.448], ["N", 0.3333, 1.0, 0.448], ["N", 0.1667, 0.1667, 0.448], ["N", 0.3333, 0.5, 0.448], ["N", 0.5, 0.8333, 0.448], ["N", 0.5, 0.3333, 0.448], ["N", 0.6667, 0.6667, 0.448], ["N", 0.8333, 1.0, 0.448], ["N", 0.6667, 0.1667, 0.448], ["N", 0.8333, 0.5, 0.448], ["N", 0.0, 0.8333, 0.448], ["N", 1.0, 0.3333, 0.448], ["Ga", 0.1667, 0.6667, 0.4086], ["Ga", 0.3333, 1.0, 0.4086], ["Ga", 0.1667, 0.1667, 0.4086], ["Ga", 0.3333, 0.5, 0.4086], ["Ga", 0.5, 0.8333, 0.4086], ["Ga", 0.5, 0.3333, 0.4086], ["Ga", 0.6667, 0.6667, 0.4086], ["Ga", 0.8333, 1.0, 0.4086], ["Ga", 0.6667, 0.1667, 0.4086], ["Ga", 0.8333, 0.5, 0.4086], ["Ga", 0.0, 0.8333, 0.4086], ["Ga", 1.0, 0.3333, 0.4086], ["N", 0.0, 0.5, 0.3957], ["N", 0.1667, 0.8333, 0.3957], ["N", 0.0, 0.0, 0.3957], ["N", 0.1667, 0.3333, 0.3957], ["N", 0.3333, 0.6667, 0.3957], ["N", 0.3333, 0.1667, 0.3957], ["N", 0.5, 0.5, 0.3957], ["N", 0.6667, 0.8333, 0.3957], ["N", 0.5, 0.0, 0.3957], ["N", 0.6667, 0.3333, 0.3957], ["N", 0.8333, 0.6667, 0.3957], ["N", 0.8333, 0.1667, 0.3957], ["Ga", 0.0, 0.5, 0.3562], ["Ga", 0.1667, 0.8333, 0.3562], ["Ga", 0.0, 0.0, 0.3562], ["Ga", 0.1667, 0.3333, 0.3562], ["Ga", 0.3333, 0.6667, 0.3562], ["Ga", 0.3333, 0.1667, 0.3562], ["Ga", 0.5, 0.5, 0.3562], ["Ga", 0.6667, 0.8333, 0.3562], ["Ga", 0.5, 0.0, 0.3562], ["Ga", 0.6667, 0.3333, 0.3562], ["Ga", 0.8333, 0.6667, 0.3562], ["Ga", 0.8333, 0.1667, 0.3562], ["N", 0.1667, 0.6667, 0.3433], ["N", 0.3333, 1.0, 0.3433], ["N", 0.1667, 0.1667, 0.3433], ["N", 0.3333, 0.5, 0.3433], ["N", 0.5, 0.8333, 0.3433], ["N", 0.5, 0.3333, 0.3433], ["N", 0.6667, 0.6667, 0.3433], ["N", 0.8333, 1.0, 0.3433], ["N", 0.6667, 0.1667, 0.3433], ["N", 0.8333, 0.5, 0.3433], ["N", 0.0, 0.8333, 0.3433], ["N", 1.0, 0.3333, 0.3433], ["H", 0.3333, 1.0, 0.3227], ["H", 0.1667, 0.1667, 0.3227], ["H", 0.3333, 0.5, 0.3227], ["H", 0.5, 0.8333, 0.3227], ["H", 0.6667, 0.6667, 0.3227], ["H", 0.6667, 0.1667, 0.3227], ["H", 0.8333, 0.5, 0.3227], ["H", 0.0, 0.8333, 0.3227], ["H", 1.0, 0.3333, 0.3227], ["Ga", 0.9939, 0.4968, 0.999], ["Ga", 0.1665, 0.8339, 0.0002], ["Ga", 0.9982, 0.9968, 0.0024], ["Ga", 0.1652, 0.3409, 0.001], ["Ga", 0.3387, 0.6645, 0.0002], ["Ga", 0.3292, 0.17, 0.0009], ["Ga", 0.5031, 0.5018, 0.9998], ["Ga", 0.6658, 0.8384, 0.9977], ["Ga", 0.4949, 0.9956, 0.0002], ["Ga", 0.6625, 0.3293, 0.0009], ["Ga", 0.8342, 0.6706, 0.9993], ["Ga", 0.8338, 0.1667, 0.0019], ["N", 0.1666, 0.6636, 0.011], ["N", 0.3316, 0.0034, 0.0126], ["N", 0.1621, 0.1701, 0.0129], ["N", 0.3375, 0.4992, 0.0138], ["N", 0.5004, 0.8331, 0.0136], ["N", 0.4981, 0.333, 0.0134], ["N", 0.6678, 0.6722, 0.0117], ["N", 0.8316, 0.9986, 0.0135], ["N", 0.6638, 0.1628, 0.0125], ["N", 0.829, 0.5, 0.0124], ["N", 0.0009, 0.8324, 0.0142], ["N", 0.9965, 0.3356, 0.0139], ["Ga", 0.1667, 0.6658, 0.0515], ["Ga", 0.3332, 0.0005, 0.0522], ["Ga", 0.1661, 0.1675, 0.0525], ["Ga", 0.3346, 0.5001, 0.0526], ["Ga", 0.5008, 0.8332, 0.0523], ["Ga", 0.4998, 0.3338, 0.0525], ["Ga", 0.667, 0.6682, 0.0515], ["Ga", 0.8321, 0.9988, 0.0525], ["Ga", 0.6659, 0.1658, 0.0523], ["Ga", 0.833, 0.5005, 0.0519], ["Ga", 0.9999, 0.8326, 0.0528], ["Ga", 0.9997, 0.3341, 0.0527], ["N", 0.0, 0.5, 0.0653], ["N", 0.1667, 0.8333, 0.0653], ["N", 0.0, 0.0, 0.0653], ["N", 0.1667, 0.3333, 0.0653], ["N", 0.3333, 0.6667, 0.0653], ["N", 0.3333, 0.1667, 0.0653], ["N", 0.5, 0.5, 0.0653], ["N", 0.6667, 0.8333, 0.0653], ["N", 0.5, 0.0, 0.0653], ["N", 0.6667, 0.3333, 0.0653], ["N", 0.8333, 0.6667, 0.0653], ["N", 0.8333, 0.1667, 0.0653], ["Ga", 0.0, 0.5, 0.1047], ["Ga", 0.1667, 0.8333, 0.1047], ["Ga", 0.0, 0.0, 0.1047], ["Ga", 0.1667, 0.3333, 0.1047], ["Ga", 0.3333, 0.6667, 0.1047], ["Ga", 0.3333, 0.1667, 0.1047], ["Ga", 0.5, 0.5, 0.1047], ["Ga", 0.6667, 0.8333, 0.1047], ["Ga", 0.5, 0.0, 0.1047], ["Ga", 0.6667, 0.3333, 0.1047], ["Ga", 0.8333, 0.6667, 0.1047], ["Ga", 0.8333, 0.1667, 0.1047], ["N", 0.1667, 0.6667, 0.1176], ["N", 0.3333, 1.0, 0.1176], ["N", 0.1667, 0.1667, 0.1176], ["N", 0.3333, 0.5, 0.1176], ["N", 0.5, 0.8333, 0.1176], ["N", 0.5, 0.3333, 0.1176], ["N", 0.6667, 0.6667, 0.1176], ["N", 0.8333, 1.0, 0.1176], ["N", 0.6667, 0.1667, 0.1176], ["N", 0.8333, 0.5, 0.1176], ["N", 0.0, 0.8333, 0.1176], ["N", 1.0, 0.3333, 0.1176], ["Ga", 0.1667, 0.6667, 0.1571], ["Ga", 0.3333, 1.0, 0.1571], ["Ga", 0.1667, 0.1667, 0.1571], ["Ga", 0.3333, 0.5, 0.1571], ["Ga", 0.5, 0.8333, 0.1571], ["Ga", 0.5, 0.3333, 0.1571], ["Ga", 0.6667, 0.6667, 0.1571], ["Ga", 0.8333, 1.0, 0.1571], ["Ga", 0.6667, 0.1667, 0.1571], ["Ga", 0.8333, 0.5, 0.1571], ["Ga", 0.0, 0.8333, 0.1571], ["Ga", 1.0, 0.3333, 0.1571], ["N", 0.0, 0.5, 0.17], ["N", 0.1667, 0.8333, 0.17], ["N", 0.0, 0.0, 0.17], ["N", 0.1667, 0.3333, 0.17], ["N", 0.3333, 0.6667, 0.17], ["N", 0.3333, 0.1667, 0.17], ["N", 0.5, 0.5, 0.17], ["N", 0.6667, 0.8333, 0.17], ["N", 0.5, 0.0, 0.17], ["N", 0.6667, 0.3333, 0.17], ["N", 0.8333, 0.6667, 0.17], ["N", 0.8333, 0.1667, 0.17], ["Ga", 0.0, 0.5, 0.2094], ["Ga", 0.1667, 0.8333, 0.2094], ["Ga", 0.0, 0.0, 0.2094], ["Ga", 0.1667, 0.3333, 0.2094], ["Ga", 0.3333, 0.6667, 0.2094], ["Ga", 0.3333, 0.1667, 0.2094], ["Ga", 0.5, 0.5, 0.2094], ["Ga", 0.6667, 0.8333, 0.2094], ["Ga", 0.5, 0.0, 0.2094], ["Ga", 0.6667, 0.3333, 0.2094], ["Ga", 0.8333, 0.6667, 0.2094], ["Ga", 0.8333, 0.1667, 0.2094], ["N", 0.1667, 0.6667, 0.2223], ["N", 0.3333, 1.0, 0.2223], ["N", 0.1667, 0.1667, 0.2223], ["N", 0.3333, 0.5, 0.2223], ["N", 0.5, 0.8333, 0.2223], ["N", 0.5, 0.3333, 0.2223], ["N", 0.6667, 0.6667, 0.2223], ["N", 0.8333, 1.0, 0.2223], ["N", 0.6667, 0.1667, 0.2223], ["N", 0.8333, 0.5, 0.2223], ["N", 0.0, 0.8333, 0.2223], ["N", 1.0, 0.3333, 0.2223], ["H", 0.3333, 1.0, 0.2429], ["H", 0.1667, 0.1667, 0.2429], ["H", 0.3333, 0.5, 0.2429], ["H", 0.5, 0.8333, 0.2429], ["H", 0.6667, 0.6667, 0.2429], ["H", 0.6667, 0.1667, 0.2429], ["H", 0.8333, 0.5, 0.2429], ["H", 0.0, 0.8333, 0.2429], ["H", 1.0, 0.3333, 0.2429], ["Nb", 0.9691, 0.5937, 0.7554], ["O", 0.0389, 0.0013, 0.6016], ["O", 0.9385, 0.4735, 0.9623], ["O", 0.3344, 0.1559, 0.602], ["O", 0.5396, 0.0971, 0.801], ["Nb", 0.0036, 0.1578, 0.6257], ["Nb", 0.3958, 0.0542, 0.7761], ["O", 0.5954, 0.7782, 0.9103], ["O", 0.0955, 0.5177, 0.7133], ["O", 0.1825, 0.1563, 0.643], ["O", 0.5317, 0.9988, 0.9147], ["O", 0.6616, 0.0865, 0.736], ["Ta", 0.009, 0.8173, 0.9401], ["O", 0.324, 0.7828, 0.6513], ["O", 0.0893, 0.5432, 0.6524], ["O", 0.7263, 0.7619, 0.858], ["Ta", 0.9793, 0.7871, 0.7066], ["O", 0.1735, 0.367, 0.6876], ["O", 0.1127, 0.8306, 0.6453], ["O", 0.4989, 0.3056, 0.6406], ["O", 0.8, 0.0524, 0.9099], ["O", 0.3481, 0.0364, 0.6484], ["O", 0.6764, 0.3069, 0.6025], ["O", 0.5341, 0.4947, 0.9631], ["O", 0.437, 0.2568, 0.9153], ["Nb", 0.7707, 0.7977, 0.6266], ["O", 0.9746, 0.2567, 0.6528], ["O", 0.7928, 0.2961, 0.9074], ["O", 0.3884, 0.6603, 0.9645], ["O", 0.8828, 0.1543, 0.6005], ["O", 0.4181, 0.0139, 0.7019], ["Nb", 0.4921, 0.8366, 0.9401], ["Ta", 0.5111, 0.9091, 0.7213], ["Nb", 0.164, 0.6804, 0.6213], ["O", 0.8259, 0.6959, 0.6047], ["Nb", 0.752, 0.8668, 0.8909], ["O", 0.6579, 0.1501, 0.6517], ["Ta", 0.6728, 0.116, 0.8924], ["O", 0.6804, 0.978, 0.8676], ["O", 0.3137, 0.4037, 0.9212], ["Nb", 0.5892, 0.0126, 0.8319], ["O", 0.5047, 0.013, 0.6027], ["Nb", 0.0543, 0.8841, 0.7809], ["O", 0.1664, 0.4095, 0.967], ["O", 0.1505, 0.6164, 0.7626], ["Nb", 0.574, 0.3867, 0.9403], ["O", 0.9308, 0.6691, 0.7847], ["O", 0.8658, 0.1669, 0.9652], ["Nb", 0.9158, 0.4768, 0.9262], ["Nb", 0.272, 0.8714, 0.6743], ["Nb", 0.8303, 0.2507, 0.732], ["O", 0.8806, 0.6008, 0.7231], ["Nb", 0.8985, 0.0569, 0.9427], ["O", 0.8533, 0.3891, 0.7566], ["Nb", 0.2491, 0.512, 0.9357], ["O", 0.4697, 0.7609, 0.7438], ["O", 0.2237, 0.0678, 0.7575], ["O", 0.2276, 0.9443, 0.798], ["O", 0.192, 0.8504, 0.5998], ["O", 0.6711, 0.8791, 0.9605], ["Nb", 0.3623, 0.4091, 0.6967], ["O", 0.3852, 0.9245, 0.7536], ["Nb", 0.5564, 0.1646, 0.627], ["O", 0.5499, 0.5731, 0.7031], ["Nb", 0.8396, 0.912, 0.8343], ["O", 0.0701, 0.1832, 0.9279], ["Ta", 0.251, 0.1869, 0.9293], ["O", 0.4543, 0.9377, 0.9649], ["O", 0.8312, 0.8275, 0.7198], ["O", 0.9348, 0.0167, 0.8621], ["O", 0.1731, 0.3049, 0.6048], ["O", 0.9786, 0.9964, 0.77], ["O", 0.8614, 0.6987, 0.9629], ["O", 0.0151, 0.5542, 0.6012], ["O", 0.9685, 0.2098, 0.7388], ["O", 0.6376, 0.7146, 0.6542], ["O", 0.4386, 0.8573, 0.8342], ["O", 0.1581, 0.9771, 0.703], ["O", 0.47, 0.4735, 0.6017], ["O", 0.6785, 0.8396, 0.6016], ["O", 0.6292, 0.8824, 0.6974], ["O", 0.9584, 0.8704, 0.815], ["O", 0.8915, 0.9737, 0.6425], ["O", 0.6004, 0.1464, 0.8601], ["O", 0.2954, 0.6626, 0.6022], ["Nb", 0.3344, 0.1252, 0.7189], ["O", 0.984, 0.9761, 0.9649], ["O", 0.1469, 0.837, 0.9638], ["Nb", 0.3687, 0.3411, 0.6276], ["O", 0.881, 0.8742, 0.9175], ["O", 0.8592, 0.7472, 0.6758], ["O", 0.0981, 0.7318, 0.6896], ["O", 0.3181, 0.493, 0.7292], ["O", 0.0008, 0.6731, 0.9178], ["Nb", 0.6917, 0.7477, 0.692], ["Nb", 0.2655, 0.6228, 0.7331], ["O", 0.3075, 0.1994, 0.9643], ["O", 0.078, 0.4681, 0.9173], ["O", 0.4706, 0.1946, 0.7476], ["Nb", 0.1869, 1.0, 0.6251], ["O", 0.3326, 0.7633, 0.7042], ["O", 0.7358, 0.9822, 0.8157], ["O", 0.1628, 0.999, 0.9218], ["O", 0.8525, 0.3103, 0.6969], ["O", 0.1829, 0.293, 0.781], ["O", 0.335, 0.7025, 0.9203], ["O", 0.7359, 0.4905, 0.9218], ["Nb", 0.1143, 0.1776, 0.755], ["O", 0.0678, 0.8059, 0.7458], ["Ta", 0.0362, 0.4082, 0.6782], ["O", 0.3801, 0.4475, 0.6591], ["O", 0.6251, 0.2934, 0.9642], ["O", 0.2401, 0.2407, 0.7233], ["O", 0.4269, 0.2763, 0.6945]]}, "definitions": "The barrier for holes is the channel's valence edge less the insulator's, and that for electrons is the insulator's conduction edge less the channel's. By our own rule, the glass's valence edge passes over one filled level for every 20 anions, which in oxides usually puts it 0.2 to 0.7 eV under the highest, and with nitrogen can put it further. Its conduction edge passes over up to as many empty levels that are spread over fewer than ten atoms.", "run_times": ["r²SCAN and HSE06 on the channel's crystal (4 atoms): 11 s on 16 vCPUs (Intel Xeon).", "melt, quench and vibrations of the glass with PET-MAD, 6 runs (105 atoms): 850 to 2,890 s each on 4 vCPUs (AMD EPYC, Intel Xeon).", "r²SCAN relaxation of the glass in the DFT code, 6 runs (105 atoms): 214 to 764 s each on 16 vCPUs (AMD EPYC, Intel Xeon).", "levels of the glass in the DFT code, once with HSE06 and twice with dielectric-dependent PBE0, 6 runs (105 atoms): 308 to 757 s each on 16 vCPUs (AMD EPYC, Intel Xeon).", "melt and quench of the insulator on the channel with PET-MAD, 10 runs (282 atoms): 651 to 2,253 s each on 16 vCPUs (AMD EPYC, Intel Xeon).", "r²SCAN relaxation of the stack in the DFT code, 10 runs (372 atoms): 413 to 1,036 s each on 16 vCPUs (AMD EPYC, Intel Xeon)."]}